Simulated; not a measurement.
{"fragment": "CHCCC", "formula": "C4H", "face": "Ru(0001)", "about": "Part of a network of reactions for the thermal atomic layer deposition of Ru on itself. The slab was cut from the crystal at rev-vdW-DF2's lattice (a = 2.711, c = 4.276 Å), and is 6.4 Å thick, with its lowest 50% of atoms held. In rev-vdW-DF2's tests of this slab with Cl, CO and an adatom, a finer k-mesh than the energies' moved an energy of adsorption by up to 0.01 eV (0.5%), a wider cell (where the site was the same) by 0.01 eV (0.6%), and more held layers by 0.07 eV (3.3%), where the percentages are of those energies' mean size.", "method": "Plane-wave PAW DFT. rev-vdW-DF2 made the structures and vibrations, from starts that learned potentials proposed, and r²SCAN+rVV10, optB88-vdW and RPBE are single points on those structures. optB88-vdW is close kin to rev-vdW-DF2, so their agreement shows little, and RPBE has no dispersion, so it binds large fragments too weakly. A star marks what is adsorbed. Each fragment is alone in its cell on a clean face, where a film that grows is crowded and rough. Energies are electronic, with no zero-point energy unless they say so. The slab is Ru64, with its lowest 32 atoms held, in a cell of 1.02 nm² by 22.5 Å, with a dipole correction. Its k-mesh is 2×2 shifted for structures and 3×3 shifted for energies, which are extrapolated from a Gaussian smearing of 0.2 eV. Each energy had a search for lower electronic states. rev-vdW-DF2's also tested for a magnet, and the other methods have spin only where it found one. Free molecules and solids were relaxed in rev-vdW-DF2 too, in cells and meshes of their own, and each method has one cutoff for them and the slab. Atoms count as bonded within 1.22 times the sum of their covalent radii plus 0.1 Å, and hollows of different stacking aren't told apart. Wavenumbers are with the slab held still, so by the reduced mass the stretch of a bond to one of its atoms is too low, by up to about half where that atom is much the lighter.", "search": "The learned potential PET-MAD relaxed 112 starts, which were made by docking it at random sites. It then tried 64 changes to the lowest. Another learned potential relaxed 144 more starts. DFT relaxed 4 of the proposed structures.", "known_errors": ["Against 9 binding energies of H, O and small molecules on Ru, Rh and Ir, derived from measurements, the mean absolute error was 0.33 eV (29% of the mean size) in rev-vdW-DF2, 0.49 (43%) in r²SCAN+rVV10, 0.33 (29%) in optB88-vdW and 0.29 (25%) in RPBE. In rev-vdW-DF2, all of them were too strong. RPBE's error is mostly that of NH₃ and two alkanes, which it binds too weakly or not at all. In rev-vdW-DF2, 7 differences between them of over 0.2 eV (0.61 on average) were 25% off, and 100% had the right sign. So rev-vdW-DF2 missed our pass mark (0.2 eV and 25%, with differences under 50% off and 85% right in sign). Trends between faces are barely tested. No measured case had a halogen, a precursor or a large ligand, or was on Mo or a compound.", "A random 75 early fragments were searched again, about three times as hard and from another seed. In rev-vdW-DF2 that found a state over 0.1 eV lower (3% of a mean formation energy) in 6 of them, by at most 0.8 eV. The larger ones among them had had about 50 to 65 starts on PET-MAD, where later ones have 112."], "first_starts_that_became_something_else_on_PET-MAD": {"CCHCC*": 1}, "formation_energy_eV": {"reaction": "4 CH4(g) → CHCCC* + 7.5 H2(g)", "rev-vdW-DF2": 4.98, "r²SCAN+rVV10": 5.44, "optB88-vdW": 5.15, "RPBE": 6.36, "range": "1.38 eV, 25% of their mean size (0.46 eV without RPBE)", "signs": "agree"}, "in_rev-vdW-DF2": {"bonded": "C to 3 Ru; C to 2 Ru (×3)", "bonds_to_the_slab_Å": {"C1–Ru(s)": [1.95, 2.13, 2.22], "C2–Ru(s)": [2.22, 2.38], "C3–Ru(s)": [2.14, 2.19], "C4–Ru(s)": [2.08, 2.28]}, "own_bonds_Å": {"C1–C2": 1.34, "C2–C3": 1.36, "C3–C4": 1.37, "C4–H5": 1.09}, "bader_charge_e": -1.01, "bader_charges_e": {"C1": -0.37, "C2": -0.23, "C3": -0.29, "C4": -0.22, "H5": 0.09}, "work_function_eV": {"clean": 5.3, "with_it": 5.03}, "d_band_centre_of_the_bonded_atoms_when_clean_eV": -1.46, "largest_move_of_a_slab_atom_Å": 0.12, "wavenumbers_cm-1": "166 209 247 300 316 389 425 477 503 698 843 999 1381 1649 3058", "poses_and_their_eV_above_it_on_the_structures_mesh": [["C to 3 Ru; C to 2 Ru (×3)", 0.0], ["C to 3 Ru; C to 2 Ru (×3)", 0.22], ["C to 3 Ru; C to 1 Ru (×2); C to 2 Ru", 0.5]], "structure_Å": "C1 0.00 0.00 1.39; C2 1.18 0.42 1.87; C3 2.53 0.33 1.68; C4 3.90 0.43 1.74; H5 4.47 0.76 2.61; Ru(s) -1.21 -0.80 0.08; Ru(s) 1.59 -0.80 0.06; Ru(s) 0.22 1.67 0.08; Ru(s) 2.98 1.64 0.05; Ru(s) 4.35 -0.73 0.07"}, "run_times": ["a search for a fragment's poses with the learned potential PET-MAD (69 atoms): 233 s on 16 vCPUs (AMD EPYC).", "relaxations with a learned potential, and not DFT (69 atoms): 16 s on one shared H100.", "rev-vdW-DF2 relaxation of a slab, 5 runs (64 to 69 atoms): 29 to 65 s each on 16 vCPUs (AMD EPYC).", "rev-vdW-DF2 single point on a slab, with a search for lower electronic states, 3 runs (64 to 69 atoms): 16 to 310 s each on 16 vCPUs (AMD EPYC).", "r²SCAN+rVV10 single point on a slab, with a search for lower electronic states, 2 runs (64 to 69 atoms): 130 to 149 s each on 16 vCPUs (AMD EPYC).", "optB88-vdW single point on a slab, with a search for lower electronic states, 2 runs (64 to 69 atoms): 32 to 52 s each on 16 vCPUs (AMD EPYC).", "RPBE single point on a slab, with a search for lower electronic states, 2 runs (64 to 69 atoms): 24 to 34 s each on 16 vCPUs (AMD EPYC).", "rev-vdW-DF2 force constants of an adsorbate by finite differences in the DFT code (69 atoms): 430 s on 16 vCPUs (AMD EPYC)."]}